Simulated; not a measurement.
{"kind": "a ferroelectric domain wall's energy and its barrier to moving", "material": "GaP", "phase": "wurtzite (P6₃mc), whose non-polar parent has flat hexagonal layers. That phase is assumed, and needn't be the stable one, nor switch in practice", "condition": "a bulk crystal strained across its polar axis, by +3% in both directions, with c relaxed, as in a film", "wall": "180° wall on (10-10), the zigzag inversion boundary IDB*", "method": "Plane-wave PAW DFT at 0 K, with no applied field and no zero-point energy, in our DFT code, whose builds are named with the runs below. The main method is r²SCAN+rVV10, on whose forces the structures were relaxed. The periodic cell has 36 sites and two walls, and is 31 Å long. Its first two vectors are the single domain's, and its third was free, under that domain's own stress, so that the energies are enthalpies. The two domains were joined at a plane and relaxed, from 3 starts. The learned potential PET-MAD then relaxed 15 shaken or shifted copies of one wall, and found no other low form that passed our tests. The step is a climbing elastic band of 7 images, on which one wall moves by 3.42 Å to its next like place, everywhere at once. PET-MAD relaxed 4 starting paths, and DFT 1 of them, with steps that the potential proposed. All that was done again in r²SCAN and PBEsol, each from its own relaxed crystal. The values in LDA and HSE06 are single points on the main method's structures, stretched to each one's own lattice, which tend to agree better than separate relaxations would. Our DFT code's energies are on a 3×5×1 k-mesh through Γ, where the relaxations had it shifted, at a cutoff of 360 eV (300 in HSE06). Its search for lower electronic states was on for each of those points, which were closed shells, without spin. A real wall moves far more easily, by small nuclei and with the help of heat.", "numerical_checks": "In a few early wurtzites and PbTiO₃, VASP's wall energies and barriers on the same structures lay within 3% of these. In 19 walls a search three times as wide changed no energy by over 0.1%, and lowered no barrier by over 3.4 mJ/m² (7%). In short cells of 17 wurtzites and PbTiO₃ the RPA's wall energies lay 3 to 14% over r²SCAN's, and its barriers within 9%. In AgI, CuI and CuBr its energies were 25 to 290% higher, and its barriers up to 41%. In nine fluorites its energies lay within 3%, but for the Pbca wall's, which were about 10 mJ/m² (35 to 71%) lower, and its barriers were up to 54% higher. In longer cells GaN's values moved by under 1%, and the energy and barrier of PbTiO₃'s 90° wall by 1.5 and 11%.", "series": ["The 180° wall on (10-10), the zigzag inversion boundary IDB*, in bulk GaP that is strained across its polar axis, changing the biaxial strain"], "lab_check": "No measured barrier or binding energy was found, nor any directly measured wall energy, so those are unchecked. The main method met five of six marks on walls' structure and gap, which were set beforehand. At GaN's (10-10) wall one domain's Ga layers lie 7.5 pm along c from the other's N layers, against a measured 8 ± 1 (7% less), and the wall expands by 4.7 pm, against 0 ± 4, which is the miss (1.7% of the planes' spacing; Labat et al., doi:10.1021/acsnano.5b03857). That plane is lower than (11-20), as is seen. The gap there is unchanged within 0.4%, where luminescence suggests a fall of 0.55% (arXiv:1607.04036). That met its mark only barely, so small changes of a gap shouldn't be trusted. In GaN with 31% Sc, the steps between facing columns are 2% larger for the metals, and 15% smaller for N, than those imaged in a film that its authors modelled at that share (arXiv:2312.08645).", "doubts": ["Some of these results are doubtful; see the notes after them."], "wall_energy_mJ_per_m2": {"r²SCAN+rVV10": 210.9, "r²SCAN": 196.4, "PBEsol": 184.6, "LDA": 201.7, "HSE06": 187.8}, "barrier_to_one_step_mJ_per_m2": {"r²SCAN+rVV10": 463.7, "r²SCAN": 463.8, "PBEsol": 432.4, "LDA": 451.1, "HSE06": 459.4}, "agreement": "The methods agree on the sign of the wall's energy, and span 12% of the largest value. The methods agree on the sign of the barrier, and span 7% of the largest value.", "frame": "The wall lies in the xy plane, with the domain A above it and B below, and a step moves it upwards, so that B grows. From the non-polar parent, A's cations are shifted against its anions towards +x, and B's towards −x, and at a 90° wall both towards +z as well. A row is a line of atoms along x.", "in_r²SCAN+rVV10": {"single_domain": {"lattice_Å": {"a": 3.946, "c": 6.26}, "tensile_stress_GPa": {"a": 5.8, "c": 0.0}, "change_of_polarisation_as_the_wall_passes_by_Berry_phases_µC_per_cm2": 179.7}, "expansion_across_the_wall_pm": 9, "offset_of_A's_cation_lattice_from_B's_along_x_and_y_pm": [93, 0], "rows_across_the_wall": {"columns": "element, height above the wall (Å), shift along x (Å) from the middle of its three anions in the basal plane and the two along c", "rows": ["Ga -5.7 -0.758", "Ga -4.6 -0.763", "Ga -2.3 -0.758", "Ga -1.1 -0.653", "Ga 1.1 0.653", "Ga 2.3 0.758", "Ga 4.6 0.763", "Ga 5.7 0.757", "Ga 8.0 0.759"]}, "bonds_and_charges": {"about": "An ion's neighbours are the counter-ions within 1.27 times the mean of its three shortest bonds.", "in_a_domain": {"Ga": {"ions_by_number_of_neighbours": {"4": 2}, "shortest_mean_longest_bond_Å": [2.371, 2.394, 2.403], "least_and_most_Bader_charge": [0.93, 0.93]}, "P": {"least_and_most_Bader_charge": [-0.93, -0.92]}}, "within_2.9_Å_of_the_wall": {"Ga": {"ions_by_number_of_neighbours": {"4": 4}, "shortest_mean_longest_bond_Å": [2.36, 2.392, 2.437], "least_and_most_Bader_charge": [0.92, 0.93]}, "P": {"least_and_most_Bader_charge": [-0.94, -0.92]}}, "the_same_at_the_top_of_the_step": {"Ga": {"ions_by_number_of_neighbours": {"3": 1, "4": 2}, "shortest_mean_longest_bond_Å": [2.357, 2.377, 2.412], "least_and_most_Bader_charge": [0.92, 0.96]}, "P": {"least_and_most_Bader_charge": [-1.03, -0.91]}}}, "step": {"wall's_area_in_the_cell_Å2": 24.7, "images'_energies_meV": [0, 312, 715, 566, 436, 563, 715, 311, 0], "share_of_the_step's_dipole_by_formal_charges": [0.0, 0.11, 0.29, 0.41, 0.5, 0.59, 0.71, 0.89, 1.0], "furthest_move": "Ga, by 0.94 Å", "order": "The cell's 2 moving rows go one after another.", "field_that_would_tilt_every_image_below_the_start_to_first_order_MV_per_cm": 30.0}}, "in_r²SCAN": {"lattice_Å": {"a": 3.958, "c": 6.278}, "tensile_stress_GPa": {"a": 5.7, "c": 0.0}, "change_of_polarisation_as_the_wall_passes_by_Berry_phases_µC_per_cm2": 178.7}, "in_PBEsol": {"lattice_Å": {"a": 3.948, "c": 6.252}, "tensile_stress_GPa": {"a": 5.4, "c": 0.0}, "change_of_polarisation_as_the_wall_passes_by_Berry_phases_µC_per_cm2": 179.5}, "band_edges": {"about": "On the k-mesh, with the potentials lined up in the middles of the domains.", "r²SCAN+rVV10": {"gap_of_a_single_domain_eV": 1.162, "gap_of_the_cell_with_walls_eV": 1.111, "shifts_of_its_valence_and_conduction_edges_eV": [0.05, 0.0]}, "HSE06": {"gap_of_a_single_domain_eV": 1.554, "gap_of_the_cell_with_walls_eV": 1.504, "shifts_of_its_valence_and_conduction_edges_eV": [0.05, 0.0]}}, "structure_in_r²SCAN+rVV10": {"about": "The atoms within 5.5 Å of the plane where the domains were joined, in Å.", "cell": [[6.26, 0.0, 0.0], [0.0, 3.946, 0.0], [0.0, 1.975, 30.961]], "atoms": ["Ga 2.731 0.000 -4.610", "P 0.361 0.000 -4.583", "Ga -0.398 0.000 -2.298", "P 3.502 0.000 -2.335", "Ga 2.724 1.973 -1.237", "P 0.347 1.973 -1.174", "Ga 0.550 1.974 1.254", "P 2.927 1.974 1.192", "Ga 3.672 3.947 2.316", "P -0.229 3.947 2.351", "Ga 0.543 3.947 4.626", "P 2.912 3.947 4.602"]}, "notes_on_the_results": {"doubts": ["In PBEsol: On the shifted k-mesh the wall's energy differs by +8 mJ/m² (4%)."]}, "run_times": ["r²SCAN+rVV10 relaxation of the unit cell in our DFT code, with starts or steps proposed by the learned potential PET-MAD, and its Berry phases, 2 runs (4 atoms): 29 to 48 s each on 8 vCPUs (AMD EPYC).", "r²SCAN+rVV10 relaxations and elastic bands of a clean wall in our DFT code, with starts or steps proposed by the learned potential PET-MAD (36 atoms): 343 s on 16 vCPUs (Intel Xeon).", "r²SCAN+rVV10 single points in our DFT code, with a search for lower electronic states (36 atoms): 86 s on 16 vCPUs (Intel Xeon).", "LDA relaxation of the unit cell in our DFT code, with starts or steps proposed by the learned potential PET-MAD, and its Berry phases, 2 runs (4 atoms): 21 to 89 s each on 8 vCPUs (AMD EPYC, Intel Xeon).", "LDA single points in our DFT code, with a search for lower electronic states (36 atoms): 10 s on 16 vCPUs (AMD EPYC).", "HSE06 relaxation of the unit cell in our DFT code, with starts or steps proposed by the learned potential PET-MAD, 2 runs (4 atoms): 44 to 53 s each on 8 vCPUs (AMD EPYC, Intel Xeon).", "HSE06 single points in our DFT code, with a search for lower electronic states (36 atoms): 181 s on 16 vCPUs (AMD EPYC 9R45).", "r²SCAN relaxation of the unit cell in our DFT code, with starts or steps proposed by the learned potential PET-MAD, and its Berry phases, 2 runs (4 atoms): 24 to 46 s each on 8 vCPUs (AMD EPYC).", "r²SCAN relaxations and elastic bands of a clean wall in our DFT code, with starts or steps proposed by the learned potential PET-MAD (36 atoms): 570 s on 16 vCPUs (Intel Xeon).", "r²SCAN single points in our DFT code, with a search for lower electronic states (36 atoms): 19 s on 16 vCPUs (AMD EPYC).", "PBEsol relaxation of the unit cell in our DFT code, with starts or steps proposed by the learned potential PET-MAD, and its Berry phases, 2 runs (4 atoms): 27 to 52 s each on 8 vCPUs (AMD EPYC, Intel Xeon).", "PBEsol relaxations and elastic bands of a clean wall in our DFT code, with starts or steps proposed by the learned potential PET-MAD (36 atoms): 274 s on 16 vCPUs (Intel Xeon).", "PBEsol single points in our DFT code, with a search for lower electronic states (36 atoms): 15 s on 16 vCPUs (AMD EPYC)."]}